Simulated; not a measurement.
{"formula": "EuGa2Se4", "space_group": "Fddd", "property": "the band gap in LAK, TASK, mTASK or HLE17, semilocal stand-ins for a hybrid", "method": {"name": "a meta-GGA made for gaps, starting from the crystal as relaxed in r²SCAN+rVV10", "program": "VASP 6.6.1", "settings": {"functional": "HLE17"}, "run_in": "HLE17", "in_general": "Each meta-GGA is self-consistent on the ground state's structure and magnetic order, without spin–orbit coupling. Against measured gaps, our mean signed errors for s–p semiconductors and for insulators over 4.5 eV were: TASK +0.1 and −0.5 eV, mTASK +0.4 and +0.5, LAK −0.2 and −2.4, HLE17 −0.3 and −1.7, and r²SCAN −0.6 and −2.5. All were low for oxides with empty d shells, and TASK averaged −0.7 in oxides and fluorides. VASP gives the levels, and our own scripts find the band edges. Any check in GPAW calls Libxc through a wrapper of our own for LAK and HLE17, and makes some of its PAW files afresh.", "caveats": ["In an insulator, potentials of this kind put the f levels of Eu too near the Fermi level. So a real gap that involves them usually comes out too small, and is often missing where the shell holds electrons.", "HLE17's authors scaled its exchange and correlation empirically, partly to match semiconductors' measured band gaps, and this crystal may have been among those used."]}, "notes": ["In an insulator, potentials of this kind put the f levels of Eu too near the Fermi level. So a real gap that involves them usually comes out too small, and is often missing where the shell holds electrons."], "values": {"band_gap_in_HLE17_in_eV": 2.47, "excess_of_the_least_direct_gap_over_the_band_gap_in_HLE17_in_eV": 0}, "structure": {"origin_choice": 2, "cell": {"a": 12.751, "b": 21.216, "c": 21.424}, "sites": [["Eu", "8a", 0.125, 0.125, 0.125], ["Eu", "8b", 0.125, 0.125, 0.625], ["Eu", "16g", 0.125, 0.125, 0.373], ["Ga", "32h", 0.084, 0.3045, 0.2497], ["Ga", "32h", 0.1235, 0.2608, 0.7506], ["Se", "32h", 0.0013, 0.2501, 0.3362], ["Se", "32h", 0.0014, 0.2503, 0.6643], ["Se", "32h", -0.0005, 0.3429, 0.4988], ["Se", "32h", 0.015, 0.0823, 0.7512]], "relaxed_in": "r²SCAN+rVV10", "starting_structure": "a measured one from the Crystallography Open Database"}, "notes_on_the_results": {"notes": ["Band gap in HLE17, by VASP, on the structure and in the magnetic order that r²SCAN+rVV10 gave: 2.47 eV, direct, at Γ. Both edges belong to the spin of the positive moments.", "Band gap in r²SCAN+rVV10 itself, by our DFT code in the ground state: 0.28 eV, direct, at Γ.", "Moments within atomic spheres in HLE17: Eu 7.00 μB (r²SCAN+rVV10 has 6.89)."]}, "run_times": {"this_calculation": ["VASP, HLE17 ground state and band-edge search, including its r²SCAN start (56 atoms, 16 k-points, spin-polarised): 4.9 h on 60 vCPUs (Intel Xeon)."]}}